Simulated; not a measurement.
{"formula": "Tl2CrTi2S6", "space_group": "P-1", "property": "Bader charges", "method": {"name": "r²SCAN, with Bader's analysis of the density", "program": "our DFT code", "known_error": "In our tests on over 100 crystals, our DFT code's and VASP's mean charges of an element differed by 0.01 e in the median, and by about 0.3 e at most, in perchlorates, where our DFT code's match a calculation with all the electrons."}, "notes": ["A Bader charge is not an oxidation state: in a salt it's usually smaller, and in an alloy it also counts how the atoms share the space.", "Our own script averages the atoms' charges, and gives any maximum of the density on a bond between two like atoms of a non-metal or metalloid to those atoms.", "The values leave out spin–orbit coupling.", "The remaining notes are on the crystal's structure and ground state.", "r²SCAN can choose the wrong magnetic order, or give one to a crystal that really has none."], "caution": "The crystal's structure or ground state is in some doubt; see the notes after the results.", "structure": {"cell": {"a": 6.058, "b": 6.107, "c": 7.883, "alpha": 74.1, "beta": 82.84, "gamma": 60.44}, "sites": [["Tl", "2i", 0.3319, 0.8276, 0.4954], ["Cr", "1a", 0, 0, 0], ["Ti", "2i", 0.3478, 0.308, 0.0002], ["S", "2i", 0.0019, 0.2678, 0.1764], ["S", "2i", 0.3198, 0.0705, 0.8104], ["S", "2i", 0.3314, 0.6058, 0.1759]], "relaxed_in": "r²SCAN", "starting_structure": "a calculated one from the Alexandria database"}, "values": {"mean_charges_e": {"Tl": 0.66, "Cr": 1.41, "Ti": 1.81, "S": -1.06}, "mean_basin_volumes_Å3": {"Tl": 29.0, "Cr": 9.6, "Ti": 9.2, "S": 25.6}}, "ground_state": {"method": "r²SCAN", "program": "our DFT code", "energy_above_hull_meV_per_atom": 17, "magnetic_order": "antiferromagnetic", "kind_of_order_is_decided_in_this_method": false}, "notes_on_the_results": {"notes": ["The remaining notes are on the crystal's structure and ground state.", "The crystal's relaxation began in space group C2/m with 11 atoms in the primitive cell, and didn't keep that symmetry.", "The magnetic order is undecided, since the orders that were compared may have ended in different structures or states.", "Against the structure on which the magnetic orders were first compared, the lowest one's relaxation strains the crystal by up to 1.5% and shifts atoms by up to 0.12 Å.", "Calculated moments can open a gap as narrow as this crystal's in one that is really a metal, as r²SCAN's do in TaSe₂, though a real gap may also be wider."]}, "run_times": {"this_property": ["Our DFT code, r²SCAN single point with Bader charges (22 atoms, 256 k-points, spin-polarised): 5.4 min on 16 vCPUs (Intel Xeon)."]}}